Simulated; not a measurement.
{"formula": "In4Sb3Se", "space_group": "I-42m", "property": "Bader charges", "method": {"name": "r²SCAN+rVV10, with Bader's analysis of the density", "program": "our DFT code", "known_error": "In our tests on over 100 crystals, our DFT code's and VASP's mean charges of an element differed by 0.01 e in the median, and by about 0.3 e at most, in perchlorates, where our DFT code's match a calculation with all the electrons."}, "notes": ["A Bader charge is not an oxidation state: in a salt it's usually smaller, and in an alloy it also counts how the atoms share the space.", "Our own script averages the atoms' charges, and gives any maximum of the density on a bond between two like atoms of a non-metal or metalloid to those atoms.", "Electrons between the atoms, as in an electride, count as an atom's unless the density has a maximum there.", "The values leave out spin–orbit coupling."], "values": {"mean_charges_e": {"In": 0.59, "Sb": -0.51, "Se": -0.82}, "mean_basin_volumes_Å3": {"In": 28.0, "Sb": 42.4, "Se": 36.5}}, "structure": {"cell": {"a": 6.535, "c": 12.913}, "sites": [["In", "8i", 0.2453, 0.2453, 0.3772], ["Sb", "2a", 0, 0, 0], ["Sb", "4d", 0, 0.5, 0.25], ["Se", "2b", 0, 0, 0.5]], "relaxed_in": "r²SCAN+rVV10", "starting_structure": "a calculated one from the Alexandria database"}, "ground_state": {"method": "r²SCAN+rVV10", "program": "our DFT code", "energy_above_hull_meV_per_atom": 103, "magnetic_order": "none"}, "run_times": {"this_property": ["Our DFT code, r²SCAN+rVV10 single point with Bader charges (8 atoms, 392 k-points): 41 s on 4 vCPUs (AMD EPYC)."]}}